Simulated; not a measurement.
{"formula": "Ti5Pd4Zn", "space_group": "Pmmm", "property": "orbital make-up of the electronic states", "method": {"name": "r²SCAN, with Löwdin's projections of the states", "program": "our DFT code", "known_error": "In our tests on 61 crystals, our DFT code and VASP agreed within 0.05 eV on a centre and 1 point on a share nine times in ten, but another choice of orbitals often changes a share by 10 to 60% of itself, and typically moves a centre by 0.1 eV, or by 0.3 for an early metal's d and 0.7 for a metal's p."}, "notes": ["Our DFT code projects the states on free atoms' orbitals, made orthogonal by Löwdin's method, and our own script averages over energy, so counts and shares are approximate.", "A shell's centre is the mean energy of the middle 80% of its filled states, over all its element's atoms, and its marks are the means around their 10% and 90% points. Its count includes its share of the bonds, so a formally empty shell has one too.", "In our tests against measurement (in arXiv:1505.05245 and arXiv:2007.11150), r²SCAN put the d states of Zn and Cd 1.6 to 3.2 eV too high.", "Energies are from the Fermi level, and states are counted down to −12 eV, or −17 for Ti 3d and Zn 3d. A shell may have gaps between its marks, so its centre is a mean and needn't be a level. Weight in a distant band can pull a mark far out, and the centre too.", "Densities of states are of both spins, and are converged to about 5%, except beside narrow peaks and in dips. Those at the Fermi level are averaged over about 0.1 eV, so beside a steep edge they take in its tail.", "The rest of the states lies in shells that aren't named, such as most elements' outer s, or in no orbital, as between the atoms. Most metals' empty p shells aren't projected on, so their neighbours' counts and shares take in part of that weight.", "The remaining notes are on the crystal's structure and ground state.", "r²SCAN can give a metal moments that are too large, or that the real one lacks, and can choose the wrong order."], "values": {"filled_shells": {"Ti 3d": {"electrons_per_atom": 2.9, "centre_eV": -1.71, "lower_mark_eV": -4.6, "upper_mark_eV": -0.2}, "Pd 4d": {"electrons_per_atom": 9.2, "centre_eV": -3.83, "lower_mark_eV": -5.0, "upper_mark_eV": -2.3}, "Zn 3d": {"electrons_per_atom": 9.9, "centre_eV": -7.3, "lower_mark_eV": -7.5, "upper_mark_eV": -7.0}}, "states_at_the_fermi_level_per_eV_per_atom": 0.78, "mean_states_per_eV_per_atom_in_ranges_from_the_fermi_level": {"−1.5 to 0 eV": 0.83, "−0.3 to 0 eV": 0.82, "0 to 0.3 eV": 0.76, "0 to 1.5 eV": 0.99}, "shares_at_the_fermi_level_percent": {"Ti 3d": 71, "Pd 4d": 13, "the rest": 15}, "states_at_the_fermi_level_per_eV_per_atom_of_its_element": {"Ti 3d": 1.11, "Pd 4d": 0.26, "Zn 3d": 0.019}}, "structure": {"cell": {"a": 2.83, "b": 3.859, "c": 14.12}, "sites": [["Ti", "1a", 0, 0, 0], ["Ti", "2q", 0, 0, 0.2003], ["Ti", "2q", 0, 0, 0.4018], ["Pd", "2t", 0.5, 0.5, 0.1003], ["Pd", "2t", 0.5, 0.5, 0.3019], ["Zn", "1h", 0.5, 0.5, 0.5]], "relaxed_in": "r²SCAN", "starting_structure": "a calculated one from the Alexandria database"}, "ground_state": {"method": "r²SCAN", "program": "our DFT code", "energy_above_hull_meV_per_atom": 41, "magnetic_order": "antiferromagnetic"}, "notes_on_the_results": {"notes": ["Within 1.5 eV of the Fermi level the density of states, per eV and atom and averaged over about 0.1 eV, is highest (1.26) at +0.75 eV. Within 1.5 eV of the Fermi level it is lowest (0.59) at the lower end of that range.", "The remaining notes are on the crystal's structure and ground state.", "The crystal's relaxation began in space group P4/mmm with 10 atoms in the primitive cell, and didn't keep that symmetry."]}, "run_times": {"this_property": ["Our DFT code, r²SCAN single point with density of states (20 atoms, 195 k-points, 1,035-point k-mesh for the density of states, spin-polarised): 2.4 min on 16 vCPUs (Intel Xeon)."]}}